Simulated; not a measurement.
{"formula": "Np(P2S6)2", "space_group": "I4_1/a", "property": "a calculation that gave no result", "of": {"calculation": "the electrons' response", "settings": {"functional": "hse06"}}, "method": {"name": "the electrons' response in HSE06, for the crystal as relaxed in r²SCAN", "program": "dft"}, "notes": ["The remaining notes are on the crystal's structure and ground state.", "A partly filled 5f shell has several states in r²SCAN, and a calculation can end in one that is up to 0.1 eV per atom above the lowest, with another gap and another ranking of the magnetic orders.", "The ground state's moments on neptunium are the spins alone, without the orbital moments that spin–orbit coupling brings. The real moments on neptunium, and their order, may be quite different, or they may vanish.", "r²SCAN puts the filled 5f levels of neptunium too high and the empty ones too low, so the real gap may be much wider than r²SCAN's.", "With spin–orbit coupling a gap in r²SCAN is usually too narrow, so it needn't be nearer the real one than the gap without.", "r²SCAN can choose the wrong magnetic order, or give one to a crystal that really has none."], "caution": "The crystal's structure or ground state is in some doubt; see the notes after the results.", "structure": {"origin_choice": 2, "cell": {"a": 13.167, "c": 9.862}, "sites": [["Np", "4a", 0, 0.25, 0.125], ["P", "16f", 0.0063, 0.0662, 0.3807], ["S", "16f", 0.0635, 0.4194, 0.5745], ["S", "16f", 0.0833, 0.3665, 0.9034], ["S", "16f", 0.0919, 0.4282, 0.2267]], "relaxed_in": "r²SCAN", "starting_structure": "a measured one from the Crystallography Open Database"}, "ground_state": {"method": "r²SCAN", "program": "dft", "energy_above_hull_meV_per_atom": 0, "magnetic_order": "ferromagnetic", "kind_of_order_is_decided_in_this_method": false}, "notes_on_the_results": {"notes": ["It was stopped before it finished.", "The remaining notes are on the crystal's structure and ground state.", "Its volume ends 6% larger than in the measured structure from which it began, which is beyond the usual error.", "The magnetic order is undecided, since the lowest states are too close to rank with confidence. The spins lie 7.0 Å or more apart and hardly couple, so they would be paramagnetic at all but the lowest temperatures."]}, "run_times": {"this_calculation": ["HSE06 single point (34 atoms, 3×3×3 k-mesh, spin-polarised): 18 min on 16 vCPUs (Intel Xeon).", "HSE06 DFPT permittivity and Born charges with their ground state, unfinished (34 atoms, 3×3×3 k-mesh, spin-polarised): 10 h on 32 vCPUs (Intel Xeon).", "Together these used 325 vCPU-hours."]}}